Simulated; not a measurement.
{"formula": "Mg4Pd5Cu", "space_group": "P4/mmm", "property": "electric field gradients and quadrupole couplings", "method": {"name": "r²SCAN", "program": "our DFT code", "known_error": "In our tests on 74 crystals, 83 quadrupole couplings of various elements lay typically 10% from the measured ones, and within 25% four times in five, though small ones can be far off."}, "notes": ["The gradients are for atoms at rest. Vzz is the tensor's principal value of largest size. A coupling is the size of eQVzz/h, for the isotope's tabulated quadrupole moment Q (Stone, IAEA, INDC(NDS)-0833, 2021). A site's number counts its element's sites in the structure's order."], "caution": "Some of these results are doubtful; see the notes after them.", "values": {"sites": {"Mg1": {"Vzz_1e21_V_per_m2": 0.26, "asymmetry": 0.0, "isotope": "25Mg", "quadrupole_coupling_size_MHz": 1.27, "highest_NQR_line_MHz": 0.38}, "Mg2": {"Vzz_1e21_V_per_m2": 0.16, "asymmetry": 0.0, "isotope": "25Mg", "quadrupole_coupling_size_MHz": 0.755, "highest_NQR_line_MHz": 0.226}, "Pd1": {"Vzz_1e21_V_per_m2": -0.62, "asymmetry": 0.0, "isotope": "105Pd", "quadrupole_coupling_size_MHz": 9.89, "highest_NQR_line_MHz": 2.97}, "Pd2": {"Vzz_1e21_V_per_m2": -1.12, "asymmetry": 0.0, "isotope": "105Pd", "quadrupole_coupling_size_MHz": 17.8, "highest_NQR_line_MHz": 5.35}, "Pd3": {"Vzz_1e21_V_per_m2": -0.31, "asymmetry": 0.0, "isotope": "105Pd", "quadrupole_coupling_size_MHz": 4.92, "highest_NQR_line_MHz": 1.48}, "Cu": {"Vzz_1e21_V_per_m2": 1.52, "asymmetry": 0.0, "Vzz_axis": "along c (towards a neighbouring Mg)", "isotope": "63Cu", "quadrupole_coupling_size_MHz": 8.06, "highest_NQR_line_MHz": 4.03}}}, "structure": {"cell": {"a": 3.161, "c": 15.132}, "sites": [["Mg", "2g", 0, 0, 0.1029], ["Mg", "2g", 0, 0, 0.3098], ["Pd", "1c", 0.5, 0.5, 0], ["Pd", "2h", 0.5, 0.5, 0.2049], ["Pd", "2h", 0.5, 0.5, 0.4082], ["Cu", "1b", 0, 0, 0.5]], "relaxed_in": "r²SCAN", "starting_structure": "a calculated one from the Alexandria database"}, "ground_state": {"method": "r²SCAN", "program": "our DFT code", "energy_above_hull_meV_per_atom": 8, "magnetic_order": "none"}, "notes_on_the_results": {"notes": ["By Löwdin's projections, Cu's d orbitals hold 9.82 electrons, and dxy + dx²−y² − (dxz + dyz)/2 − dz² is +0.01, with z along the axis of Vzz. These counts move charge from anions to cations, so they compare only between sites with like neighbours, and to about 0.03 electron. A positive imbalance makes Vzz more positive, but uneven p orbitals, which aren't counted, often outweigh it.", "The gradient at Pd1, Pd2 and Pd3 is what is left of large parts that cancel. In our repeats of gradients over 0.3 × 10²¹ V/m² that passed our other checks, our DFT code's and VASP's sizes differed by over a quarter at 3 of 36 sites of Pd and 12 of 55 of Pt.", "At Mg1, Mg2, Pd1, Pd2 and Pd3, a coarser mesh of k-points may change the gradient by up to a quarter, or by 0.04 × 10²¹ V/m² where it is small."]}, "run_times": {"this_property": ["Our DFT code, r²SCAN single point with electric field gradients (10 atoms, 2,592 k-points): 19 s on 16 vCPUs (AMD EPYC).", "Our DFT code, r²SCAN single point with electric field gradients (10 atoms, 1,176 k-points): 32 s on 4 vCPUs (AMD EPYC).", "Our DFT code, r²SCAN single point (10 atoms, 576 k-points): 28 s on 4 vCPUs (AMD EPYC).", "Together these used 9.1 vCPU-minutes."]}}